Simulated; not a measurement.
{"formula": "K3ErBi2Te6", "space_group": "C2/m", "property": "band gap", "method": {"name": "HSE06, without phonons or spin–orbit coupling, but for the values that name the coupling", "program": "Our DFT code (and our DFT code for the ground state's spin–orbit coupling)", "known_error": "In our tests on 56 compounds of Tl, Pb or Bi, HSE06 without spin–orbit coupling missed the measured gap by 0.5 eV on average, and was usually too wide."}, "notes": ["Real 4f levels can lie within the gap, and absorb light below it.", "In our tests on 16 gaps under 4 eV, HSE06 with the coupling was 0.2 eV narrower than measured on average, and it can be 1 eV narrower in an ionic crystal.", "Coordinates of k are in the reciprocal axes of the conventional cell.", "The remaining notes are on the crystal's structure and ground state.", "Er is calculated as trivalent, with its 4f electrons held in the core, so their moment and levels are left out. Its PAW file is pslibrary's, regenerated with an added f projector that was set by agreement with VASP."], "structure": {"cell": {"a": 7.809, "b": 13.523, "c": 8.526, "beta": 107.77}, "sites": [["K", "2a", 0, 0, 0], ["K", "4g", 0, 0.3297, 0], ["Er", "2d", 0, 0.5, 0.5], ["Bi", "4h", 0, 0.1662, 0.5], ["Te", "4i", 0.2448, 0, 0.7136], ["Te", "8j", 0.2338, 0.3367, 0.712]], "relaxed_in": "r²SCAN+rVV10", "starting_structure": "a calculated one from the Alexandria database"}, "values": {"band_gap_eV": 2.26, "gap_type": "indirect", "valence_top_at": "zone-boundary point k = (0, 1, 0)", "conduction_bottom_at": "zone-boundary point k = (0, 0, 0.5)", "least_direct_gap_eV": 2.44, "least_direct_gap_at": "zone-boundary point k = (0, 0, 0.5)", "band_gap_with_spin_orbit_eV": 1.5, "least_direct_gap_with_spin_orbit_eV": 1.69}, "ground_state": {"method": "r²SCAN+rVV10", "program": "Our DFT code, and our DFT code for spin–orbit coupling", "energy_above_hull_meV_per_atom": 3, "band_gap_eV": 2.03, "band_gap_with_spin_orbit_eV": 1.26, "magnetic_order_without_4f_moments": "none"}, "notes_on_the_results": {"notes": ["The gap with spin–orbit coupling is HSE06's, less the 0.76 eV that the coupling takes from the gap in r²SCAN+rVV10 on this structure. That is only an estimate. The least direct gap with it is estimated in the same way. HSE06 itself wasn't run with the coupling, which the build that ran it can't add with 4f electrons in the core.", "The remaining notes are on the crystal's structure and ground state.", "The earlier builds can't add it with PAW files that hold 4f electrons in the core. The two runs' gaps are 1.26 eV with the coupling and 2.02 eV without it, and the gap that is given adds that change to the ground state's own."]}, "run_times": {"this_property": ["Our DFT code, HSE06 single point with band energies (12 atoms, 3×3×3 k-mesh, bands at 8 k-points): 5.0 min on 16 vCPUs (Intel Xeon)."]}}